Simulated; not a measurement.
{"formula": "ZrIrSi2", "space_group": "Cmcm", "property": "orbital make-up of the electronic states", "method": {"name": "r²SCAN, with Löwdin's projections of the states", "program": "our DFT code", "known_error": "In our tests on 61 crystals, our DFT code and VASP agreed within 0.05 eV on a centre and 1 point on a share nine times in ten, but another choice of orbitals often changes a share by 10 to 60% of itself, and typically moves a centre by 0.1 eV, or by 0.3 for an early metal's d and 0.7 for a metal's p."}, "notes": ["Our DFT code projects the states on free atoms' orbitals, made orthogonal by Löwdin's method, and our own script averages over energy, so counts and shares are approximate.", "A shell's centre is the mean energy of the middle 80% of its filled states, over all its element's atoms, and its marks are the means around their 10% and 90% points. Its count includes its share of the bonds, so a formally empty shell has one too.", "Energies are from the Fermi level, and states are counted down to −12 eV, or −17 for Zr 4d and Si 3p. A shell may have gaps between its marks, so its centre is a mean and needn't be a level. Weight in a distant band can pull a mark far out, and the centre too.", "Densities of states are of both spins, and are converged to about 5%, except beside narrow peaks and in dips. Those at the Fermi level are averaged over about 0.1 eV, so beside a steep edge they take in its tail.", "The rest of the states lies in shells that aren't named, such as most elements' outer s, or in no orbital, as between the atoms. Most metals' empty p shells aren't projected on, so their neighbours' counts and shares take in part of that weight.", "These states are calculated without spin–orbit coupling, which would split Ir 5d."], "values": {"filled_shells": {"Zr 4d": {"electrons_per_atom": 3.1, "centre_eV": -2.51, "lower_mark_eV": -6.9, "upper_mark_eV": -0.3}, "Ir 5d": {"electrons_per_atom": 8.1, "centre_eV": -3.58, "lower_mark_eV": -6.1, "upper_mark_eV": -1.4}, "Si 3p": {"electrons_per_atom": 2.8, "centre_eV": -4.44, "lower_mark_eV": -8.5, "upper_mark_eV": -1.1}}, "states_at_the_fermi_level_per_eV_per_atom": 0.56, "mean_states_per_eV_per_atom_in_ranges_from_the_fermi_level": {"−1.5 to 0 eV": 0.53, "−0.3 to 0 eV": 0.56, "0 to 0.3 eV": 0.45, "0 to 1.5 eV": 0.33}, "shares_at_the_fermi_level_percent": {"Zr 4d": 46, "Si 3p": 21, "Ir 5d": 20, "the rest": 13}, "states_at_the_fermi_level_per_eV_per_atom_of_its_element": {"Zr 4d": 1.03, "Ir 5d": 0.45, "Si 3p": 0.23}}, "structure": {"cell": {"a": 3.676, "b": 17.741, "c": 3.966}, "sites": [["Zr", "4c", 0, 0.0852, 0.25], ["Ir", "4c", 0, 0.3319, 0.25], ["Si", "4c", 0, 0.4637, 0.25], ["Si", "4c", 0, 0.7454, 0.25]], "relaxed_in": "r²SCAN", "starting_structure": "a calculated one from the Alexandria database"}, "ground_state": {"method": "r²SCAN", "program": "our DFT code", "energy_above_hull_meV_per_atom": 72, "magnetic_order": "none"}, "notes_on_the_results": {"notes": ["Within 1.5 eV of the Fermi level the density of states, per eV and atom and averaged over about 0.1 eV, is highest (0.59) at −1.05 eV. Within 1.5 eV of the Fermi level it is lowest (0.17) at +0.70 eV."]}, "run_times": {"this_property": ["Our DFT code, r²SCAN single point with density of states (8 atoms, 900 k-points, 5,508-point k-mesh for the density of states): 21 s on 16 vCPUs (AMD EPYC)."]}}